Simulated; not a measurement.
{"formula": "CaLaAgS3", "space_group": "Cmcm", "property": "refractive index and optical absorption", "method": {"name": "r²SCAN by independent particles, moved to HSE06's gap, without excitons, local fields, phonons or spin–orbit coupling", "program": "dft", "known_error": "In our tests on 54 crystals with direct gaps over 1.2 eV, it missed the refractive index measured below the gap by 3% on average, while Abbe numbers were about a quarter too high, and absorption near the edge was often only half the measured."}, "notes": ["r²SCAN misplaces the f levels of La, so the transitions from or to them are unreliable.", "The onsets share the error of HSE06's gap. In our tests on 80 compounds of Cu or Ag, HSE06 missed the measured gap by 0.35 eV on average, and was usually too narrow.", "Coordinates of k are in the reciprocal axes of the conventional cell.", "The remaining notes are on the crystal's structure and ground state.", "r²SCAN puts Cu's and Ag's filled d levels too high, so such a compound's gap is typically 0.6 to 1.1 eV too narrow, and can close."], "values": {"refractive_index_at_long_wavelengths": 2.44, "electronic_permittivity": 5.96, "refractive_index_at_589_nm": 2.6, "refractive_index_at_589_nm_by_polarisation": {"along a": 2.64, "along b": 2.59, "along c": 2.57}, "birefringence_at_long_wavelengths": 0.061, "birefringence_at_589_nm": 0.065, "abbe_number": 11, "onset_of_direct_absorption_at_1_per_μm_eV": 3.03, "onset_above_band_gap_eV": 0.4, "onset_of_direct_absorption_at_10_per_μm_eV": 3.67, "direct_absorption_at_589_nm_per_μm": 0, "efficiency_of_an_ideal_solar_cell_0.5_μm_thick_by_direct_absorption_percent": 4.2}, "structure": {"cell": {"a": 4.048, "b": 12.993, "c": 10.908}, "sites": [["Ag", "4c", 0, 0.4826, 0.25], ["Ca", "4c", 0, 0.758, 0.25], ["La", "4a", 0, 0, 0], ["S", "4c", 0, 0.1014, 0.25], ["S", "8f", 0, 0.3555, 0.0776]], "relaxed_in": "r²SCAN", "starting_structure": "a calculated one from the Alexandria database"}, "ground_state": {"method": "r²SCAN", "program": "dft", "energy_above_hull_meV_per_atom": 113, "magnetic_order": "none"}, "notes_on_the_results": {"notes": ["Every transition is moved up by 0.51 eV, which makes the least direct gap 2.82 eV, as in HSE06. The band gap in HSE06 is 2.63 eV, and without phonons nothing is absorbed between the two.", "The transition across r²SCAN's least direct gap, at a point near k = (0, 0.51, 0), is weak: its Kane energy 2|p|²/m is 0.12 eV, as a mean over polarisations (0.00 along a, 0.00 along b and 0.37 along c). The first transition at that point whose mean Kane energy is 1 eV or more lies 1.07 eV higher.", "Some polarisation reaches 1 per μm at 2.90 eV, and at 3.19 eV all of them do, a spread of 0.29 eV. By axis, it is first reached at 3.08 eV along a, 3.02 eV along b and 2.90 eV along c. In between, the strongest absorption falls back to 1.1 per μm, at 3.02 eV.", "Up to 10 eV, the mean ε₂, smoothed by 0.1 eV, has peaks of 9.2 at 4.2 eV and 7.3 at 5.7 eV.", "Sunlight (AM1.5G) offers 4.7 mA/cm² above the band gap of 2.63 eV, of which a film 500 nm thick on a mirror, with no reflection at its front, absorbs 2.0 by direct transitions. With only the radiative loss of a perfect absorber with that gap, a film's efficiency would be 4.2%."]}, "run_times": {"this_property": ["HSE06 single point with band energies (12 atoms, 48 k-points, bands at 2 k-points): 24 s on 16 vCPUs (AMD EPYC).", "r²SCAN single point with independent-particle optics (12 atoms, 80 k-points, 40-point k-mesh for the optics, 146 bands, k·p interpolation between the k-points): 67 s on 4 vCPUs (Intel Xeon).", "r²SCAN single point with independent-particle optics (12 atoms, 80 k-points, 1 k-point for the optics, 55 empty bands): 17 s on 4 vCPUs (Intel Xeon).", "Together these used 12 vCPU-minutes."]}}